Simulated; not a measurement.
{"material": "amorphous Sb₄₀As₂₁Si₉Se₃₀", "nominal_atomic_percent": {"As": 21.0, "Sb": 40.0, "Se": 30.0, "Si": 9.0}, "how_its_cells_were_made": "A learned potential (a NEP) cooled 6 melts of about 100 atoms (starting temperature 1200 K) at 0.7 K/ps, under 0.3 GPa, and another, PET-MAD, annealed them. VASP, in r²SCAN+rVV10 without spin, then relaxed each glass's atoms and volume at 0 K. The melts were cooled under a load, which was chosen to bring six trial glasses near their measured densities. So fast a quench leaves more disorder than a real glass has, and the composition may really crystallise or unmix.", "cell": "Number 6 of 6. One cell's values scatter about the glass's.", "atoms_in_the_cell": {"As": 21, "Sb": 41, "Se": 31, "Si": 9}, "structure": {"method": "A learned potential's quench, last relaxed in r²SCAN+rVV10 by our DFT code.", "cubic_cell_side_angstrom": 14.544, "positions_angstrom": {"As": [[2.72, 12.71, 7.73], [10.03, 11.23, 11.4], [8.93, 1.85, 3.26], [6.6, 1.71, 9.61], [5.96, 12.69, 5.28], [9.78, 12.91, 9.51], [11.38, 13.38, 13.08], [0.0, 0.44, 7.43], [11.08, 7.94, 6.63], [6.87, 2.24, 1.94], [9.44, 6.53, 7.85], [7.53, 1.26, 5.24], [9.74, 7.66, 4.57], [3.52, 0.14, 8.95], [13.26, 0.49, 9.51], [14.41, 0.79, 0.47], [12.45, 11.79, 11.55], [6.62, 12.95, 7.65], [0.2, 14.15, 11.32], [5.54, 0.65, 7.65], [7.06, 14.19, 10.87]], "Sb": [[4.43, 6.07, 0.33], [7.34, 6.96, 6.2], [10.09, 9.91, 3.07], [5.01, 10.29, 13.03], [12.3, 11.72, 0.45], [9.94, 11.98, 5.08], [9.14, 2.32, 8.92], [13.25, 7.97, 1.49], [4.86, 3.49, 13.64], [6.41, 4.48, 3.3], [7.12, 3.77, 5.99], [4.49, 8.85, 2.11], [12.65, 12.93, 4.91], [2.24, 1.31, 11.87], [10.14, 8.84, 10.27], [8.92, 13.75, 2.61], [3.6, 4.79, 2.87], [3.8, 12.24, 11.26], [1.23, 11.01, 10.63], [0.84, 10.37, 5.55], [7.65, 3.62, 14.25], [12.69, 2.17, 2.01], [11.78, 13.91, 2.32], [4.7, 6.01, 8.08], [9.51, 0.33, 6.87], [3.17, 2.21, 1.64], [13.11, 7.48, 4.33], [0.97, 9.58, 13.18], [4.76, 11.26, 8.67], [11.11, 5.44, 3.86], [1.27, 1.06, 3.65], [3.71, 11.43, 0.86], [9.62, 0.49, 11.19], [2.06, 2.14, 7.92], [10.38, 4.38, 6.46], [7.29, 6.29, 0.87], [1.23, 2.9, 14.15], [10.31, 10.31, 7.67], [12.98, 0.96, 12.79], [1.54, 7.65, 4.54], [5.04, 4.53, 10.77]], "Se": [[10.97, 6.95, 0.67], [0.3, 11.81, 14.47], [8.64, 0.06, 0.05], [5.32, 13.36, 1.51], [5.7, 0.38, 12.71], [12.68, 3.99, 7.74], [7.6, 5.09, 10.78], [2.26, 11.96, 4.03], [2.02, 5.87, 7.79], [1.61, 3.23, 10.25], [7.43, 9.56, 6.74], [2.21, 9.16, 8.98], [1.87, 8.49, 2.11], [1.36, 6.57, 11.67], [11.14, 3.23, 0.17], [14.28, 5.63, 0.71], [13.46, 7.23, 9.27], [12.83, 11.2, 8.03], [13.08, 8.71, 12.74], [8.04, 7.83, 13.37], [4.55, 9.03, 4.73], [7.52, 8.86, 10.01], [4.61, 3.79, 6.75], [4.74, 7.07, 11.61], [11.5, 1.42, 5.33], [0.25, 3.17, 4.85], [13.48, 10.7, 3.79], [12.26, 5.14, 12.04], [7.27, 11.49, 13.39], [7.46, 10.19, 2.81], [3.54, 0.76, 4.97]], "Si": [[13.37, 2.25, 6.44], [12.22, 5.24, 14.35], [6.41, 10.37, 4.86], [6.69, 13.51, 14.23], [1.2, 7.21, 9.44], [7.01, 7.2, 11.49], [3.59, 13.06, 5.53], [13.63, 6.88, 11.53], [12.17, 12.88, 9.48]]}}, "density": {"method": "The volume that VASP's r²SCAN+rVV10 gave after the learned potential's quench.", "known_error": "It was about 4% under the measured density in 32 chalcogenide glasses and films.", "g_per_cm3": 5.0}, "thermal_conductivity": {"method": "Calculated by the harmonic theory of Allen and Feldman, in r²SCAN+rVV10 without spin, by our plane-wave PAW DFT code. That relaxed the cell's atoms again at its volume, to 0.003 eV/Å, and found its force constants by perturbation theory, at 300 eV and Γ. They were interpolated to 4×4×4 wavevectors. The long-ranged forces of the Born charges are left out in this cell, where the filled and empty levels at that k-point, which may be a defect's, lie within 0.5 eV, and the levels there are smeared by 0.05 eV. A mode's diffusivity sums its couplings to the others by the heat flux, and we gave that sum's delta function a Gaussian's standard deviation of 0.39 meV, which is four spacings of the lower half of the modes. The modes have Bose–Einstein statistics, and the structure is frozen at every temperature. Anharmonicity, the long free paths of sound waves, any electrons' heat and a film's interfaces are left out.", "known_error": "It usually reads low, and it failed its check on changes. For about 35 chalcogenide glasses and films at room temperature, it gave a median of about 0.75 of the measured value, and 0.6 to 1.15 for eight in ten. Most bulk selenides read about 0.7, as did Ge₂Sb₂Te₅, the best-measured film, while one laboratory's films and two Te-rich glasses mostly read high. It followed the changes among bulk Ge–Ga–Se glasses, but among like tellurides it did worse than assuming none. Other temperatures are unchecked, and many such glasses soften or crystallise below 600 K.", "at_300_k_w_per_m_k": 0.148, "along_x_y_and_z_at_300_k_w_per_m_k": [0.144, 0.141, 0.157], "by_temperature_w_per_m_k": {"100 K": 0.137, "150 K": 0.143, "200 K": 0.146, "250 K": 0.147, "300 K": 0.148, "400 K": 0.148, "500 K": 0.149, "600 K": 0.149}}, "run_times": ["r²SCAN+rVV10 relaxation, perturbation theory and Allen–Feldman sums in our DFT code (102 atoms): 932 s on 16 vCPUs (AMD EPYC)."]}